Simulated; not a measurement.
{"reaction": "RuBr3 + H2 → RuHBr2 + HBr", "what": "Exchange of Br in ruthenium tribromide with H2, in the gas", "about": "Each species is calculated as one uncharged molecule in vacuum, in its lowest form found, whatever its form in a real solid, liquid or vapour. Molecules are chosen to fill series, and some have never been made.", "series": ["Exchange of Br in MBr3 with H2, in the gas", "Exchange of X in RuX3 with H2, in the gas", "Exchange of Br in RuBr3 with a co-reactant, in the gas"], "method": {"program": "The DFT code, in Gaussian basis sets, with all electrons and scalar relativity (X2C).", "structures": "Shapes, conformers and spins were searched with the learned potential OrbMol-v2. The lowest few of each spin were then relaxed in PBE0-D3(BJ), which also gave the harmonic vibrations. That used x2c-TZVPPall on C and H, and the energies' basis on other atoms.", "energies": "Single points on those structures, each with a search for lower electronic states, in x2c-TZVPPall (quadruple zeta from K on) with added diffuse functions, and with no counterpoise correction. Open shells are unrestricted, and so is a singlet where that lowers it. Each species has the spin that is lowest in ωB97M-V, which is the main method. ωB97M(2) is a double hybrid. Its second-order term can fail badly for a partly filled d shell, above all in the first row.", "CCSD(T)": "On restricted Hartree–Fock orbitals, in x2c-TZVPPall, plus MP2's change on going to x2c-QZVPPall with added diffuse functions. Hf to Hg instead have cc-pwCVTZ-PP and cc-pwCVQZ-PP, with core potentials. The valence is correlated, with any shells just under it, and the rest is frozen. It isn't extrapolated to a complete basis. Where CCSD(T)'s reference wasn't Hartree–Fock's lowest determinant, both runs of MP2 kept that reference, by maximum overlap. ", "thermal_terms": "An ideal gas at 1 bar, of rigid rotors with PBE0-D3(BJ)'s unscaled harmonic vibrations. The entropy of modes under about 100 cm⁻¹ is damped by Grimme's formula. Only one conformer counts, so entropies and free energies of floppy molecules are rough. All the methods share these terms, and the spin–orbit shift.", "charges_and_bond_orders": "Intrinsic charges and spin populations come from the DFT code's own form of intrinsic atomic orbitals, and bond orders are Wiberg–Mayer indices in similar orbitals.", "spin_orbit_coupling": "Its shift is that of self-consistent two-component PBE0, in a triple-zeta basis with spin–orbit core potentials on heavy atoms. A light degenerate radical has its first-order lowering instead, and a free F, Cl or Br atom has its hydride's shift plus that lowering (an atom's from the DFT code's built-in PBE atom)."}, "check_against_measurements": "This reaction counts as unchecked, as the check had too few cases like it. On 30 measured exchange enthalpies (nearly all the mean, per ligand, of replacing all of a centre's halides, methyls or hydrides with HF or water), ωB97M-V is off by a mean of 5 kJ/mol (11%), and passes the marks that were set beforehand.", "check_of_the_search": "Of 139 random reactions that were searched again, with 2.5 times the effort and other random starts, 0 of 263 species and 2 of 32 saddles came out over 4 kJ/mol lower. The largest fall in a barrier was 41 kJ/mol (13%). The reaction enthalpies moved by a mean of 0.1 kJ/mol (0.04%). That leaves out 1 whose repeat hadn't ended.", "doubts": ["Some of these results are doubtful; see the notes after them."], "products_less_reactants": {"enthalpy_at_298_K_kJ_per_mol": {"ωB97M-V": 24.3, "PBE0-D3(BJ)": 34.2, "r²SCAN-D4": 53.9, "ωB97M(2)": 40.7, "CCSD(T)": 30.4}, "agreement": "The 5 values agree on its sign. They span 30 kJ/mol, or 122% of ωB97M-V's.", "its_parts_kJ_per_mol": {"ωB97M-V electronic energy": 23.0, "spin–orbit shift": 0.6, "PBE0-D3(BJ) zero-point energy": 3.4, "heating to 298 K": -2.7}, "PBE0-D3(BJ)_entropy_at_298_K_J_per_mol_K": 26, "ωB97M-V_Gibbs_energy_at_1_bar_kJ_per_mol": {"298 K": 17, "500 K": 11, "700 K": 6}, "D3(BJ)_dispersion's_part_of_PBE0's_value_kJ_per_mol": 5.8}, "barrier": {"path": "One step, in the reactant's spin, in which one molecule of the co-reactant binds to the centre, and passes a hydrogen to the leaving ligand's donor atom. No other mechanism was searched, and one may be faster. Oxidative addition followed by reductive elimination, a common path on a centre with d electrons to spare, wasn't searched.", "no_result": "The learned potential OrbMol-v2 found a saddle point, but neither PBE0-D3(BJ) nor ωB97M-V gave one from it that joins these reactants and products. That doesn't show that there is none."}, "species": [{"species": "RuBr3", "name": "ruthenium tribromide", "formula": "Br3Ru", "spin": "quartet", "⟨S²⟩_in_ωB97M-V": 3.775, "spins_tried": ["doublet", "quartet", "sextet"], "electronic_energies_of_other_low_spins_over_this_one_kJ_per_mol": {"sextet": {"ωB97M-V": 31.3, "PBE0-D3(BJ)": 20.9, "r²SCAN-D4": 22.3, "ωB97M(2)": 35.6}, "doublet": {"ωB97M-V": 42.1, "PBE0-D3(BJ)": 44.6, "r²SCAN-D4": 48.5, "ωB97M(2)": 38.1}}, "starts_relaxed": {"by the learned potential": 54, "by DFT, until clearly higher": 15}, "in_PBE0-D3(BJ)": {"bonds_to_the_centre": [{"ligand": "Br", "count": 2, "distances_Å": {"Ru–Br": 2.34}, "bond_order": 0.89, "relaxed_force_constant_N_per_m": 218, "ligand's_intrinsic_charge_e": -0.32}, {"ligand": "Br", "count": 1, "distances_Å": {"Ru–Br": 2.303}, "bond_order": 1.08, "relaxed_force_constant_N_per_m": 232, "ligand's_intrinsic_charge_e": -0.17}], "angles_degrees": {"Br–Ru–Br": [105, 149]}, "centre's_charge_e": {"intrinsic": 0.81, "Bader": 0.96}, "centre's_intrinsic_spin_population": 2.42, "dipole_moment_D": 0.24, "highest_filled_level_eV": -7.73, "orbital_gap_eV": 3.09, "zero_point_energy_kJ_per_mol": 6.3, "entropy_at_298_K_J_per_mol_K": 381, "strongest_harmonic_infrared_bands_[cm⁻¹,km/mol]": [[305, 27], [330, 82]], "atoms_Å": "Ru 0.000 0.000 0.000; Br 1.275 -0.819 -1.783; Br 0.034 2.292 -0.231; Br -1.293 -0.408 1.907"}}, {"species": "H2", "name": "hydrogen", "formula": "H2", "smiles": "[H][H]", "spin": "singlet"}, {"species": "RuHBr2", "name": "dibromohydridoruthenium", "formula": "HBr2Ru", "spin": "quartet", "⟨S²⟩_in_ωB97M-V": 3.768, "spins_tried": ["doublet", "quartet", "sextet"], "electronic_energies_of_other_low_spins_over_this_one_kJ_per_mol": {"broken-symmetry doublet (a mixture of spins, with ⟨S²⟩ = 1.76 in ωB97M-V)": {"ωB97M-V": 57.5, "PBE0-D3(BJ)": 55.7, "r²SCAN-D4": 49.2, "ωB97M(2)": 58.1}}, "starts_relaxed": {"by the learned potential": 42, "by DFT, until clearly higher": 15}, "in_PBE0-D3(BJ)": {"bonds_to_the_centre": [{"ligand": "H", "count": 1, "distances_Å": {"Ru–H": 1.555}, "bond_order": 0.87, "relaxed_force_constant_N_per_m": 273, "ligand's_intrinsic_charge_e": -0.01}, {"ligand": "Br", "count": 2, "distances_Å": {"Ru–Br": 2.345}, "bond_order": 0.85, "relaxed_force_constant_N_per_m": 222, "ligand's_intrinsic_charge_e": -0.36}], "angles_degrees": {"Br–Ru–Br": [174], "Br–Ru–H": [93]}, "centre's_charge_e": {"intrinsic": 0.74, "Bader": 0.86}, "centre's_intrinsic_spin_population": 2.62, "dipole_moment_D": 0.44, "highest_filled_level_eV": -7.83, "orbital_gap_eV": 3.84, "zero_point_energy_kJ_per_mol": 20.1, "entropy_at_298_K_J_per_mol_K": 339, "strongest_harmonic_infrared_bands_[cm⁻¹,km/mol]": [[328, 105], [2161, 3]], "atoms_Å": "Ru 0.000 0.000 0.000; H -0.328 -0.095 -1.517; Br 1.674 1.609 -0.330; Br -1.618 -1.595 0.581"}}, {"species": "HBr", "name": "hydrogen bromide", "formula": "HBr", "smiles": "Br", "spin": "singlet"}], "notes_on_the_results": {"doubts": ["The DFT code warned of RuBr3 in CCSD(T) (reference not lowest), so that method's value is less sure."]}, "run_times": ["search over shapes, conformers and spins, with the learned potential OrbMol-v2, 4 runs (2 to 4 atoms): 10 to 30 s each on 4 vCPUs (AMD EPYC).", "PBE0-D3(BJ) relaxations and vibrations, in the DFT code, 4 runs (2 to 4 atoms): 3 to 9,921 s each on 4 vCPUs (AMD EPYC).", "single points in four functionals, with PBE0's charges and bond orders, in the DFT code, 7 runs (2 to 4 atoms): 10 to 493 s each on 4 vCPUs (AMD EPYC).", "PBE0 single points without and with spin–orbit coupling, in the DFT code, 4 runs (2 to 4 atoms): 3 to 125 s each on 4 vCPUs (AMD EPYC).", "CCSD(T) in a triple-zeta basis, and MP2 in a quadruple-zeta one, in the DFT code, 2 runs (4 atoms): 788 to 934 s each on 16 vCPUs (AMD EPYC, Intel Xeon).", "CCSD(T) in a triple-zeta basis, and MP2 in a quadruple-zeta one, in the DFT code, 2 runs (2 atoms): 3 s each on 4 vCPUs (AMD EPYC).", "CCSD(T) in a triple-zeta basis, and MP2 in a quadruple-zeta one, in the DFT code (4 atoms): 226 s on 8 vCPUs (AMD EPYC).", "search for the saddle point, with the learned potential OrbMol-v2 (6 atoms): 50 s on 4 vCPUs (AMD EPYC).", "PBE0-D3(BJ) saddle search and vibrations, in the DFT code (6 atoms): 1,912 s on 4 vCPUs (AMD EPYC).", "ωB97M-V saddle search, relaxations and vibrations, in the DFT code (6 atoms): 2,388 s on 8 vCPUs (AMD EPYC)."]}